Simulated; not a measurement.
{"formula": "CsK2VBr8", "space_group": "P2/m", "property": "plasma frequency and Fermi velocity", "method": {"name": "r²SCAN+rVV10", "program": "The DFT code and BoltzTraP2 26.3.1", "known_error": "In our tests on 28 metals, its plasma frequencies missed the measured ones by 13% in the median and were mostly too high, most of all in the magnets Fe and FeSn, at 1.7 and 2.6 times the measured."}, "notes": ["BoltzTraP2 interpolated the bands from 3249 irreducible k-points. The sums over the Fermi surface are at 300 K, without spin–orbit coupling. The plasma frequency is Drude's, unscreened. All electrons are taken to have one mean free path λ, which isn't calculated. Correlations that make electrons heavier are left out.", "These are the figures of the magnetic order that is given, and can change much with that order.", "The remaining notes are on the crystal's structure and ground state.", "Without a U, r²SCAN+rVV10 can turn an insulating oxide or halide with moments into a metal.", "r²SCAN+rVV10 can give a metal moments that are too large, or that the real one lacks, and can choose the wrong order."], "caution": "Some of these results are doubtful; see the notes after them.", "structure": {"cell": {"a": 5.873, "b": 7.042, "c": 9.418, "beta": 107.37}, "sites": [["Cs", "1a", 0, 0, 0], ["K", "2n", 0.3411, 0.5, 0.6816], ["V", "1c", 0, 0, 0.5], ["Br", "2m", 0.3562, 0, 0.7281], ["Br", "2n", 0.2475, 0.5, 0.002], ["Br", "4o", 0.1758, 0.2475, 0.3772]], "relaxed_in": "r²SCAN+rVV10", "starting_structure": "a calculated one from the Alexandria database"}, "values": {"plasma_frequency_eV": 2.2, "rms_fermi_velocity_1e5_m_per_s": 5.53, "resistivity_times_mean_free_path_1e-16_ohm_m2": 90.8, "lowest_plasma_frequency_eV": 0.03, "highest_plasma_frequency_eV": 3.74, "resistivity_times_mean_free_path_along_best_axis_1e-16_ohm_m2": 38.6, "resistivity_times_mean_free_path_along_worst_axis_1e-16_ohm_m2": null, "spin_polarisation_of_current_percent": -1}, "ground_state": {"method": "r²SCAN+rVV10", "program": "dft", "energy_above_hull_meV_per_atom": 31, "magnetic_order": "ferromagnetic"}, "notes_on_the_results": {"notes": ["The plasma frequency is 3.74 eV along a, 0.70 along b and 0.03 normal to the ab plane, with a root mean square of 2.20.", "The resistivity times λ is 38.6 × 10⁻¹⁶ Ω m² along a, 141 along b and 46000 normal to the ab plane, with a harmonic mean of 90.8. A product of over 999 isn't given as a value, since it is only rough, and the k-mesh's noise can make it far too low.", "The mean plasma frequency is 1.55 eV for the majority spin and 1.56 eV for the minority spin, which add in squares. In these sums the two spins have 0.17 and 0.02 states per eV and atom, with root-mean-square velocities of 4.11 and 12.2 × 10⁵ m/s. With one relaxation time, the current's spin polarisation is 1%, in favour of the minority spin.", "A plasma frequency under 0.2 eV may be mostly the k-mesh's noise.", "Its free electrons move almost only along one direction. Such a metal often opens a gap by a Peierls distortion, which needs a larger cell or less symmetry than the relaxation allows."]}, "run_times": {"this_property": ["r²SCAN+rVV10 single point with band energies, 14 runs (12 atoms, 240 k-points, spin-polarised): from 42 s (bands at 63 k-points) to 2.2 min (bands at 602 k-points) on 16 vCPUs (Intel Xeon), summing to 18 min.", "BoltzTraP2, band interpolation and Boltzmann transport, 4 runs (12 atoms, 5 bands): from 2 s (63 irreducible k-points) to 7 s (1,203 irreducible k-points) on 4 vCPUs (AMD EPYC), summing to 14 s.", "BoltzTraP2, band interpolation and Boltzmann transport (12 atoms, 5 bands, 3,249 irreducible k-points): 26 s on 32 vCPUs (AMD EPYC).", "Together these used 5.0 vCPU-hours."]}}